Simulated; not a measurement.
{"formula": "CdGeAs1.25P0.75", "space_group": "I-42d", "property": "random alloy", "of": {"alloy": "CdGe(As1-xPx)2", "x": 0.375}, "method": {"name": "r²SCAN+rVV10 on a special quasirandom cell of 96 atoms, at 0 K and without the entropy of mixing; the gap is HSE06's without spin–orbit coupling, self-consistent on one k-point, plus what a dense mesh adds in the end members, and with degenerate band edges averaged", "program": "The DFT code, and icet 4.0 for the arrangement", "known_error": "In our tests on 14 alloys of tetrahedral semiconductors, the gap (with spin–orbit coupling, where that was calculated) was on average 0.2 eV narrower than the measured one (mostly at low temperature); outside the nitrides the bowing was on average 0.1 eV off, and usually too small; and six alloys' interaction parameters lay on average 0.03 eV from those fitted to phase diagrams, usually above."}, "notes": ["The distances are means over each shared site's 4 nearest atoms.", "The formation energy is relative to hcp Cd, diamond Ge, grey As and black P (measured enthalpies usually start from red P or else from white P, which lies higher)."], "values": {"band_gap_eV": 0.94, "band_gap_with_spin_orbit_eV": 0.91, "gap_type": "direct", "valence_top_at": "Γ", "conduction_bottom_at": "Γ", "bowing_at_this_x_eV": 0.16, "end_members_gaps_in_this_structure_eV": {"CdGeAs2": 0.52, "CdGeP2": 1.75}, "mixing_energy_meV_per_atom": 4.1, "interaction_parameter_eV_per_shared_site": 0.035, "formation_energy_eV_per_atom": -0.137, "density_g_per_cm3": 5.25, "volume_Å3_per_atom": 23.86, "volume_above_vegards_law_percent": -0.1, "mean_nearest_neighbour_distances_Å": {"Cd–As": 2.63, "Cd–P": 2.56, "Ge–As": 2.43, "Ge–P": 2.34}}, "structure": {"cell": {"a": 5.874, "c": 11.066}, "sites": [["Cd", "4a", 0, 0, 0], ["Ge", "4b", 0, 0, 0.5], [{"As": 0.625, "P": 0.375}, "8d", 0.28, 0.25, 0.125]], "relaxed_in": "r²SCAN+rVV10", "starting_structure": "one between the relaxed CdGeAs2 and CdGeP2, both begun in the structure of CdGeAs2, which is a calculated one from the Materials Project"}, "ground_state": {"method": "r²SCAN+rVV10", "program": "dft", "energy_above_hull_meV_per_atom": 4}, "notes_on_the_results": {"notes": ["The gap with spin–orbit coupling is HSE06's, less the 0.03 eV that the coupling takes from r²SCAN+rVV10's gap in this cell.", "The structure is the supercell's average, in CdGeAs2's symmetry, and the atoms lie up to 0.15 Å from its sites. A learned potential took the relaxation's first steps, and DFT finished it."]}, "run_times": {"this_property": ["r²SCAN+rVV10 single point, 5 runs (8 atoms): from 4 s (75 k-points, light settings) to 9 s (256 k-points) on 4 vCPUs (AMD EPYC), summing to 35 s.", "r²SCAN+rVV10 relaxation (8 atoms, 200 k-points, 5 steps): 9 s on 16 vCPUs (AMD EPYC).", "r²SCAN+rVV10 single point with band energies, 3 runs (8 atoms, 147 k-points): from 8 s (bands at 3 k-points) to 13 s (bands at 70 k-points) on 4 vCPUs (AMD EPYC), summing to 30 s.", "The learned potential PET-MAD, first guess at the structure, which DFT may not use (8 atoms): 19 s on 4 vCPUs (AMD EPYC).", "r²SCAN+rVV10 single point, 4 runs (8 atoms): from 10 s (245 k-points) to 14 s (96 k-points) on 4 vCPUs (AMD EPYC), summing to 46 s.", "r²SCAN+rVV10 relaxation (8 atoms, 75 k-points, 5 steps): 11 s on 4 vCPUs (AMD EPYC).", "r²SCAN+rVV10 relaxation (96 atoms, 2×2×2 k-mesh, 4 steps): 2.5 min on 16 vCPUs (AMD EPYC).", "r²SCAN+rVV10 single point with band energies, 4 runs (8 atoms): from 8 s (75 k-points, bands at 8 k-points) to 12 s (75 k-points, bands at 38 k-points) on 4 vCPUs (AMD EPYC), summing to 38 s.", "r²SCAN+rVV10 single point with band energies (96 atoms, 1 k-point, bands at 1 k-point): 29 s on 16 vCPUs (AMD EPYC).", "The learned potential PET-MAD, relaxations of the shaken end members, with the choice of their supercell (96 atoms): 58 s on 4 vCPUs (AMD EPYC).", "HSE06 single point with band energies, 4 runs (8 atoms, bands at 4 k-points): from 15 s (12 k-points) to 30 s (75 k-points) on 16 vCPUs (AMD EPYC), summing to 94 s.", "icet and the learned potential PET-MAD, search for a special quasirandom structure, and its relaxation to start DFT from (96 atoms): 37 s on 4 vCPUs (AMD EPYC).", "r²SCAN+rVV10+SOC single point with band energies, 2 runs (8 atoms, 12 k-points, bands at 4 k-points): 18 to 24 s each on 4 vCPUs (AMD EPYC).", "r²SCAN+rVV10+SOC single point with band energies (96 atoms, 1 k-point, bands at 1 k-point): 1.9 min on 16 vCPUs (AMD EPYC).", "HSE06 single point with unfolded bands (96 atoms, 1 k-point, bands at 1 k-point): 18 min on 32 vCPUs (AMD EPYC).", "Together these used 12 vCPU-hours.", "Its runs, timed or not, include those on its pure end members."]}}